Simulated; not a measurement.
{"formula": "K3LiU3S8", "space_group": "R-3m", "property": "magnetic ground state among collinear orders", "method": {"name": "r²SCAN+rVV10", "program": "dft", "known_error": "On compounds of Ce, Yb and the actinides in our tests, it told rightly whether a magnet has a net moment or is an antiferromagnet in 29 of 41, and gave moments to 30 of 43 that have no magnetic order. Its competing phases and elements may have used any of our builds. Put on one zero, their energies agreed within 0.13 meV per atom in nine of ten, but about one magnetic run in fifty ended in another state."}, "notes": ["The moments are spins alone, and a site's is that within a sphere whose radius is about 0.4 of its atom's shortest bond.", "A label such as S1 counts that element's sites, in the structure's order.", "The values with spin–orbit coupling rest on a further run, with no atom moved and the spins started along c. All the others leave it out. A small change in an actinide's spin doesn't show that the coupling matters little.", "A partly filled 5f shell has several states in r²SCAN, and a calculation can end in one that is up to 0.1 eV per atom above the lowest, with another gap and another ranking of the magnetic orders.", "The moments on uranium are the spins alone, without the orbital moment, which opposes the spin and is usually as large or larger. The real moments on uranium, and their order, may be quite different, or they may vanish.", "r²SCAN puts the filled 5f levels of uranium too high and the empty ones too low, so the real gap may be much wider than r²SCAN's."], "caution": "Some of these results are doubtful; see the notes after them.", "structure": {"cell": {"a": 8.027, "c": 21.756}, "sites": [["K", "9d", 0.5, 0, 0.5], ["Li", "3a", 0, 0, 0], ["U", "9e", 0.5, 0, 0], ["S", "6c", 0, 0, 0.2642], ["S", "18h", 0.1609, 0.8391, 0.6013]], "relaxed_in": "r²SCAN+rVV10", "starting_structure": "a calculated one from the Alexandria database"}, "values": {"magnetic_order": "ferromagnetic", "kind_of_order_is_decided_in_this_method": false, "net_moment_μB_per_formula_unit": 6.0, "magnetisation_T": 0.17, "site_moments_μB": {"U": 1.91, "S1": -0.04, "S2": -0.07}, "with_spin_orbit": {"sizes_of_spin_moments_μB": {"U": 1.77}, "net_spin_moment_μB_per_formula_unit": 5.67}, "without_it_on_the_same_k_points": {"sizes_of_spin_moments_μB": {"U": 1.91}, "net_spin_moment_μB_per_formula_unit": 6.0}}, "ground_state": {"method": "r²SCAN+rVV10", "program": "dft", "energy_above_hull_meV_per_atom": 33}, "notes_on_the_results": {"notes": ["By their coarse meshes of k-points, the list's energies can be several meV off.", "The magnetic order is undecided, since the lowest states are too close to rank with confidence. One of them has opposed spins and no net moment, and the values are for another.", "This is the lowest state found from eight collinear starts. The list's distances and energies, per U, are from rougher runs with fewer k-points, on the structure relaxed from parallel spins. With the full k-points, and relaxed only where that promised a gain, the best other state lies within 0.1 meV per U of it. The list leaves out further states, from +43 up."]}}